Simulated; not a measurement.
{"formula": "LiSnS2", "space_group": "R-3m", "property": "Mössbauer parameters", "of": {"nucleus": "119Sn"}, "method": {"name": "r²SCAN", "program": "dft", "known_error": "In our tests its isomer shifts missed 27 measured ones by 0.12 mm/s on average, and its splittings were typically a quarter off, and too large for tin(II)."}, "notes": ["The parameters are for atoms at rest. Velocities are for the γ ray of 23.87 keV. The splitting has the sign of eQVzz, for the excited level's tabulated quadrupole moment Q of −132 mb (Stone, IAEA, INDC(NDS)-0833, 2021).", "The isomer shift is against CaSnO₃ or SnO₂, from the density at the nucleus by a straight line that is fitted to the measured shifts of 27 sites. How well it ranks similar crystals hasn't been tested.", "Spin–orbit coupling is left out, which can move the gradients at and beside Sn. In our tests it moved some heavy elements' by next to nothing, and Bi's in Bi₂Se₃ by over half.", "The remaining notes are on the crystal's structure and ground state.", "A real form can lie above another if it is made at high pressure or temperature. DFT can also misrank two forms, as r²SCAN puts rutile above anatase, and hcp Co above bcc."], "caution": "The crystal's structure or ground state is in some doubt; see the notes after the results.", "structure": {"cell": {"a": 3.785, "c": 18.804}, "sites": [["Li", "3a", 0, 0, 0], ["Sn", "3b", 0, 0, 0.5], ["S", "6c", 0, 0, 0.2521]], "relaxed_in": "r²SCAN", "starting_structure": "a calculated one from the Materials Project"}, "values": {"sites": {"Sn": {"isomer_shift_mm_per_s": 2.77, "quadrupole_splitting_mm_per_s": -0.06, "Vzz_1e21_V_per_m2": 0.76, "asymmetry": 0, "Vzz_axis": "along c"}}}, "ground_state": {"method": "r²SCAN", "program": "dft", "energy_above_hull_meV_per_atom": 97, "magnetic_order": "none"}, "notes_on_the_results": {"notes": ["By Löwdin's projections, Sn's valence shell holds 1.58 s and 1.78 p electrons, of which the p orbital along the axis of Vzz holds 0.60 electrons, and the two across it 0.59 each on average. These counts move charge from anions to cations, so they compare only between sites with like neighbours, and to about 0.03 electron. In our tests an imbalance of under 0.2 electron followed the gradient poorly. In a few test crystals an s electron was worth about +3.6 mm/s of shift, and a p electron −0.4.", "The remaining notes are on the crystal's structure and ground state.", "Another structure of this formula, one from Alexandria in space group I-42m, lies 33 meV per atom below the crystal."]}, "run_times": {"this_property": ["r²SCAN single point with electric field gradients (4 atoms, 13,500 k-points): 12 s on 16 vCPUs (AMD EPYC).", "r²SCAN single point with electric field gradients (4 atoms, 5,324 k-points): 14 s on 4 vCPUs (AMD EPYC).", "r²SCAN single point (4 atoms, 2,916 k-points): 13 s on 4 vCPUs (AMD EPYC).", "Together these used 5.0 vCPU-minutes."]}}